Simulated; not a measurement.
{"formula": "BaTeO4", "space_group": "P2_1/c", "property": "surface energy and band edges", "of": {"face": "(1 0 0)", "termination": "O, with Ba at 0.24 Å beneath it as cut"}, "method": {"name": "r²SCAN on a slab, with HSE06 for the band edges that are marked so", "program": "dft", "known_error": "In our tests on ten faces, ionisation energies were on average 0.4 eV off in HSE06 and 0.8 in r²SCAN, and up to 1.1 and 1.7 too low (MgO), and seven faces' affinities 0.3 and 0.4 eV off on average, and up to 0.9 and 1.2; the surface energy is untested."}, "notes": ["The cut breaks 16.4 Ba–O (2.72 to 3.13 Å) bonds per nm², for the two new faces together.", "The slab is bare and stoichiometric. A learned potential (PET-OMat) chose its cut and starting positions, from which r²SCAN relaxed it, with its middle held. A reconstruction may have been missed.", "The values leave out spin–orbit coupling.", "The remaining notes are on the crystal's structure and ground state.", "The gap in r²SCAN is typically 20 to 30% too narrow, by our tests."], "structure": {"cell": {"a": 5.957, "b": 5.045, "c": 14.485, "beta": 110.81}, "sites": [["Ba", "4e", 0.1523, 0.1885, 0.1619], ["Te", "4e", 0.4163, 0.2492, 0.4329], ["O", "4e", 0.1089, 0.1438, 0.3529], ["O", "4e", 0.286, 0.5687, 0.4744], ["O", "4e", 0.3912, 0.0746, 0.5537], ["O", "4e", 0.4911, 0.1303, 0.827]], "relaxed_in": "r²SCAN", "starting_structure": "a measured one from the Crystallography Open Database", "slab": {"atoms": 72, "thickness_A": 16.7, "surface_cell": {"a": 5.04, "b": 14.48, "gamma": 90.0}}}, "values": {"surface_energy_J_per_m2": 0.71, "ionisation_energy_eV": 5.29, "electron_affinity_eV": 2.19, "ionisation_energy_hse06_eV": 6.12, "electron_affinity_hse06_eV": 1.89, "gap_at_face_eV": 3.1, "tensile_surface_stress_averaged_over_directions_N_per_m": 0.1, "outer_atoms_move_out_from_slab_middle_A": {"O": -0.1}}, "ground_state": {"method": "r²SCAN", "program": "dft", "energy_above_hull_meV_per_atom": 0, "magnetic_order": "none"}, "run_times": {"this_property": ["The learned potential PET-OMat, first guess at the structure, which DFT may not use (24 atoms): 15 s on 4 vCPUs (AMD EPYC).", "The learned potential PET-OMat, screening and relaxations of candidate slabs, 4 runs (at most 128 atoms): from 1.8 min (1 face) to 8.2 min (13 faces) on 16 vCPUs (AMD EPYC), summing to 14 min.", "r²SCAN relaxation in a fixed cell, 6 runs (cell with vacuum): from 16 s (24 atoms, 12 k-points, 7 steps) to 56 s (72 atoms, 8 k-points, 6 steps) on 16 vCPUs (AMD EPYC), summing to 3.7 min.", "r²SCAN single point, 7 runs: from 14 s (24 atoms, 32 k-points) to 25 s (24 atoms, 16 k-points, cell with vacuum) on 4 vCPUs (AMD EPYC), summing to 2.2 min.", "r²SCAN single point, 5 runs (cell with vacuum): from 18 s (48 atoms, 8 k-points) to 37 s (72 atoms, 8 k-points) on 16 vCPUs (AMD EPYC), summing to 2.1 min.", "r²SCAN single point with band energies, 3 runs (cell with vacuum): from 60 s (48 atoms, 16 k-points, bands at 28 k-points) to 70 s (72 atoms, 8 k-points, bands at 18 k-points) on 16 vCPUs (AMD EPYC), summing to 3.2 min.", "r²SCAN single point with band energies, 2 runs (24 atoms, 18 k-points, bands at 1 k-point): 13 to 15 s each on 4 vCPUs (AMD EPYC).", "HSE06 single point (24 atoms, 18 k-points): 14 s on 16 vCPUs (AMD EPYC).", "HSE06 single point, 3 runs (cell with vacuum): from 27 s (24 atoms, 9 k-points) to 41 s (48 atoms, 3 k-points) on 16 vCPUs (AMD EPYC), summing to 1.8 min.", "Together these used 6.9 vCPU-hours.", "These runs were for 3 cuts of its faces together."]}}